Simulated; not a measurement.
{"formula": "Hf2Pd2Al", "space_group": "P4/mbm", "property": "optical response and colour of a metal", "method": {"name": "r²SCAN", "program": "dft", "known_error": "In our tests on 21 metals, its reflectance near 633 nm missed the measured one by 4 percentage points in the median, but by 19 to 28 in copper, TiN and AuAl₂, and in an earlier test by 38 in VN."}, "notes": ["The spectrum is that of independent particles, without local fields or spin–orbit coupling. The free electrons' damping isn't calculated, but taken as 0.1 eV. The transitions between bands are smeared by 0.1 eV, and their lifetimes, which would smooth peaks and dips, are left out.", "A reflectance is a flat surface's at normal incidence, and the colour is that of its mirror reflection in daylight. They and ε are means over polarisations. The film is free-standing and has that mean ε, and the sunlight is AM1.5G. The sphere is far smaller than the wavelength, and a value for a range is a mean over photon energy.", "The lowest plasmon is taken as the first energy at which ε₁ rises through zero with an ε₂ under 2, or under 5 if that zero is sharp. The strongest peak of energy loss can lie far higher. Over 8 eV ε₁ often grazes zero, so the plasmon can be many eV wide, and another zero could have counted. Its energy hasn't been tested against measurement."], "structure": {"cell": {"a": 7.331, "c": 3.377}, "sites": [["Hf", "4g", 0.1705, 0.6705, 0], ["Pd", "4h", 0.3689, 0.8689, 0.5], ["Al", "2b", 0, 0, 0.5]], "relaxed_in": "r²SCAN", "starting_structure": "a calculated one from the Alexandria database"}, "values": {"unscreened_plasma_energy_of_free_electrons_eV": 3.99, "least_unscreened_plasma_energy_over_polarisations_eV": 2.66, "polarisation_of_plasmon_and_onset": "along c", "lowest_plasmon_eV": 15.08, "interband_onset_eV": null, "reflectance_percent": {"450 nm": 54, "550 nm": 54, "633 nm": 57, "650 nm": 57}, "permittivity_at_633_nm": {"ε1": 0.65, "ε2": 20}, "interband_ε2": {"0.5 eV": 56, "0.75 eV": 31, "1 eV": 35, "1.25 eV": 35, "1.5 eV": 31, "2 eV": 20, "3 eV": 14, "5 eV": 9.7}, "colour_CIELAB": {"L*": 79, "a*": 3, "b*": 1, "C*": 3}, "sunlight_absorbed_by_an_opaque_piece_percent": 41, "daylight_through_a_10_nm_film_percent": 23, "width_of_hyperbolic_range_eV": 0.0, "absorption_of_a_small_sphere_in_water_um2_per_um3": {"400 to 700 nm": 15, "700 to 1350 nm": 4.2}, "mean_interband_ε2_from_800_to_2500_nm": 36}, "ground_state": {"method": "r²SCAN", "program": "dft", "energy_above_hull_meV_per_atom": 64, "magnetic_order": "none"}, "notes_on_the_results": {"notes": ["The free electrons' plasma energy is 3.99 eV (2.7 across c and 5.8 along c). The plasmon is given for light polarised along c, where the crystal conducts best. That polarisation's ε₁ first rises through zero at 2.48 eV, but with an ε₂ of 11 that is too damped to count as a plasmon. The lowest zero that is sharp, or has little loss, is the plasmon at 15.08 eV.", "Up to 8 eV, the mean ε₂ of the transitions between bands has a local peak of 11 at 4.8 eV. For light polarised along c, the ε₂ of the transitions between bands is already over 1 at 0.3 eV, the lowest energy that is looked at, so no onset is given. A clear window, in which it stays under 1 just above the plasmon, is looked for only where the plasmon lies under 5 eV.", "At 633 nm, by axis, ε is 6.1 + 23i across c and −10 + 15i along c. Depending on the polarisation, it reflects 52% across c and 66% along c, a contrast of 13 points by the unrounded values.", "Between 0.5 and 5 eV, a small sphere of it in water absorbs with its most prominent peak at 4.36 eV, where its cross-section for each volume is 47 μm² per μm³ and ε is −1.1 + 7.9i for the polarisation that absorbs most. The sphere's plasmon needs ε₁ near −3.5 and a small ε₂.", "From 0.37 eV to 2.47 eV, ε₁ is negative for one polarisation and positive for another, and that is the widest of several such stretches. But to count as hyperbolic it has to be larger in size than ε₂ in both, and no such range is 0.05 eV wide. Within that stretch it comes nearest at 0.88 eV, where ε is 17 + 35i across c and −23 + 35i along c."]}, "run_times": {"this_property": ["r²SCAN single point with independent-particle optics (10 atoms, 350 k-points, 175-point k-mesh for the optics, 188 bands, k·p interpolation between the k-points): 2.0 min on 4 vCPUs (Intel Xeon)."]}}